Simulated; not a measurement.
{"formula": "Pt0.75Pd0.25Ge", "space_group": "Pnma", "property": "random alloy", "of": {"alloy": "Pt1-xPdxGe", "x": 0.25}, "method": {"name": "r²SCAN on a special quasirandom cell of 64 atoms, at 0 K and without the entropy of mixing", "program": "The DFT code, and icet 4.0 for the arrangement", "known_error": "We have no test on such alloys, and in our tests on eight alloys of two metals, the mixing energy missed the measured or fitted one by 17 meV per atom on average, and by 48 in Cu–Au."}, "notes": ["Neither end member was found to have moments, and the cell was calculated without spin.", "The formation energy is relative to fcc Pt, fcc Pd (ferromagnetic in r²SCAN, unlike the real metal; the moments lower that metal by about 10 meV per Pd atom) and diamond Ge."], "structure": {"cell": {"a": 5.77, "b": 3.679, "c": 6.165}, "sites": [[{"Pt": 0.75, "Pd": 0.25}, "4c", 0.0007, 0.25, 0.1934], ["Ge", "4c", 0.3126, 0.25, 0.9152]], "relaxed_in": "r²SCAN", "starting_structure": "one between the relaxed PtGe and PdGe, both begun in the structure of PtGe, which is a measured one from the Crystallography Open Database"}, "values": {"mixing_energy_meV_per_atom": -8.5, "interaction_parameter_eV_per_shared_site": -0.09, "formation_energy_eV_per_atom": -0.466, "density_g_per_cm3": 12.46, "volume_Å3_per_atom": 16.36, "volume_above_vegards_law_percent": 0.0}, "ground_state": {"method": "r²SCAN", "program": "dft", "energy_above_hull_meV_per_atom": 0}, "notes_on_the_results": {"notes": ["Among measured and predicted phases the hull is of PtGe (Pnma) and PdPtGe2 (P2_1/m), and lies 8 meV per atom below the end members in this structure, from which the mixing energy is taken.", "The mixing energy takes the end members on the cell's own k-points, and would be −7.6 meV per atom with them on their usual meshes. In our tests on small cells of metals, the k-points left errors of up to 4 meV per atom in the mixing energy.", "The structure is the supercell's average, in PtGe's symmetry, and the atoms lie up to 0.06 Å from its sites. A learned potential took the relaxation's first steps, and DFT finished it.", "Another structure of this formula, one from OQMD in space group Pm, lies 1 meV per atom below the crystal, which counts as a tie, and has nearly the same volume."]}, "run_times": {"this_property": ["r²SCAN single point, 5 runs (8 atoms): from 9 s (72 k-points, spin-polarised) to 44 s (648 k-points) on 4 vCPUs, summing to 2.0 min.", "r²SCAN relaxation, 2 runs (8 atoms): 8 s (300 k-points, 5 steps) and 10 s (648 k-points, 4 steps) on 16 vCPUs (AMD EPYC).", "r²SCAN single point with band energies (8 atoms, 350 k-points, bands at 271 k-points): 10 s on 16 vCPUs (AMD EPYC).", "r²SCAN single point with density of states (8 atoms, 160 k-points, 1,280-point k-mesh for the density of states): 13 s on 4 vCPUs (AMD EPYC).", "r²SCAN+SOC single point with density of states (8 atoms, 160 k-points, 1,280-point k-mesh for the density of states): 25 s on 16 vCPUs (AMD EPYC).", "The learned potential PET-MAD, first guess at the structure, which DFT may not use (8 atoms): 14 s on 4 vCPUs (AMD EPYC).", "r²SCAN single point, 7 runs (8 atoms): from 8 s (240 k-points, light settings) to 31 s (1,000 k-points) on 4 vCPUs (AMD EPYC), summing to 2.1 min.", "r²SCAN single point (64 atoms, 5×5×5 k-mesh): 5.8 min on 16 vCPUs (AMD EPYC).", "r²SCAN relaxation, 3 runs (5 steps): from 12 s (8 atoms, 320 k-points) to 5.7 min (64 atoms, 48 k-points) on 16 vCPUs, summing to 6.2 min.", "r²SCAN single point with band energies (8 atoms, 320 k-points, bands at 292 k-points): 10 s on 16 vCPUs (AMD EPYC).", "The learned potential PET-MAD, relaxations of the shaken end members, with the choice of their supercell (64 atoms): 51 s on 4 vCPUs (AMD EPYC).", "icet and the learned potential PET-MAD, search for a special quasirandom structure, and its relaxation to start DFT from (64 atoms): 38 s on 4 vCPUs (AMD EPYC).", "Together these used 3.9 vCPU-hours.", "Of these, the runs added for a random alloy's supercell (methods run: r²SCAN, a learned potential) used 3.7 vCPU-hours.", "A calculation may also rest on runs that weren't added for it.", "Its runs, timed or not, include those on its pure end members."]}}